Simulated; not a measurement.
{"material": "an amorphous solid of 10.0% Ga, 15.0% Ge, 75.0% Se by atoms", "nominal_atomic_percent": {"Ga": 10.0, "Ge": 15.0, "Se": 75.0}, "how_its_cells_were_made": "A learned potential (a NEP) cooled 6 melts of about 100 atoms (starting temperature 1200 K) at 0.7 K/ps, under 0.3 GPa, and another, PET-MAD, annealed them. VASP, in r²SCAN+rVV10 without spin, then relaxed each glass's atoms and volume at 0 K. The melts were cooled under a load, which was chosen to bring six trial glasses near their measured densities. So fast a quench leaves more disorder than a real glass has, and the composition may really crystallise or unmix.", "cell": "Number 1 of 6. One cell's values scatter about the glass's.", "atoms_in_the_cell": {"Ga": 10, "Ge": 15, "Se": 75}, "structure": {"method": "A learned potential's quench, last relaxed in r²SCAN+rVV10 by our DFT code.", "cubic_cell_side_angstrom": 14.618, "positions_angstrom": {"Ga": [[11.37, 13.33, 0.43], [9.93, 14.15, 12.47], [0.91, 5.22, 13.74], [1.81, 2.9, 12.12], [10.64, 7.4, 9.75], [4.42, 4.69, 12.55], [12.13, 12.21, 12.08], [3.49, 14.29, 12.52], [6.83, 1.97, 12.72], [7.93, 11.95, 1.31]], "Ge": [[13.95, 14.16, 7.42], [13.12, 9.77, 9.84], [4.26, 8.86, 7.34], [6.56, 14.46, 6.4], [2.09, 11.52, 14.19], [6.92, 8.38, 1.48], [6.56, 3.05, 7.07], [5.56, 0.12, 0.34], [1.24, 10.55, 7.59], [12.58, 5.56, 1.36], [6.18, 11.28, 7.16], [8.88, 4.73, 8.31], [1.76, 1.3, 4.76], [9.92, 6.45, 2.34], [13.82, 10.89, 0.55]], "Se": [[5.62, 0.31, 8.59], [10.01, 12.34, 11.0], [3.26, 8.9, 1.63], [2.72, 12.25, 8.42], [8.57, 8.18, 3.2], [6.01, 6.88, 9.7], [5.32, 12.63, 5.46], [6.49, 2.29, 0.45], [2.68, 5.0, 10.84], [9.31, 1.84, 12.38], [1.32, 4.94, 7.62], [12.28, 6.2, 8.19], [7.08, 5.35, 6.81], [6.17, 13.4, 2.16], [2.94, 12.0, 12.07], [6.05, 14.23, 12.6], [6.46, 9.03, 6.51], [3.75, 11.22, 1.24], [12.21, 8.2, 11.34], [14.21, 3.51, 12.68], [8.78, 4.38, 2.67], [2.54, 9.44, 5.87], [11.64, 10.95, 14.22], [10.83, 6.68, 0.16], [11.38, 1.35, 8.95], [8.75, 13.61, 6.83], [9.05, 13.81, 0.11], [12.33, 14.44, 13.09], [9.03, 5.79, 10.41], [14.41, 1.81, 3.55], [6.13, 3.7, 11.32], [4.92, 7.06, 13.43], [6.71, 1.75, 5.04], [4.49, 10.8, 8.95], [9.87, 3.2, 0.94], [0.94, 10.7, 3.51], [13.22, 14.52, 9.65], [1.86, 4.81, 3.89], [3.2, 0.15, 0.22], [7.83, 12.29, 8.53], [4.5, 2.29, 7.98], [0.14, 6.34, 1.07], [11.02, 2.75, 10.7], [9.89, 13.73, 3.49], [14.5, 3.35, 8.62], [3.86, 6.98, 8.66], [0.37, 12.94, 0.41], [10.82, 4.92, 6.92], [5.85, 8.27, 11.55], [9.59, 9.09, 8.53], [12.99, 2.3, 5.31], [13.93, 11.76, 6.88], [7.38, 10.06, 14.53], [1.14, 12.76, 4.67], [12.19, 0.17, 5.94], [11.59, 10.28, 8.03], [5.12, 8.6, 3.02], [0.28, 5.54, 5.64], [12.16, 3.18, 1.36], [14.12, 11.52, 11.03], [8.28, 2.46, 8.6], [1.39, 0.71, 7.1], [13.3, 4.81, 10.03], [13.38, 10.29, 2.8], [2.76, 14.16, 3.55], [1.65, 6.78, 12.04], [2.95, 3.75, 14.2], [0.81, 9.49, 14.11], [2.48, 1.05, 10.88], [11.97, 6.36, 3.54], [12.06, 13.88, 2.6], [0.48, 8.75, 8.9], [9.31, 11.46, 3.22], [6.72, 6.32, 0.21], [3.2, 3.27, 4.89]]}}, "density": {"method": "The volume that VASP's r²SCAN+rVV10 gave after the learned potential's quench.", "known_error": "It was about 4% under the measured density in 32 chalcogenide glasses and films.", "g_per_cm3": 4.1}, "thermal_conductivity": {"method": "Calculated by the harmonic theory of Allen and Feldman, in r²SCAN+rVV10 without spin, by our plane-wave PAW DFT code. That relaxed the cell's atoms again at its volume, to 0.003 eV/Å, and found its force constants by perturbation theory, at 420 eV and Γ. They were interpolated to 4×4×4 wavevectors, with the long-ranged forces of the Born charges. A mode's diffusivity sums its couplings to the others by the heat flux, and we gave that sum's delta function a Gaussian's standard deviation of 0.4 meV, which is four spacings of the lower half of the modes. The modes have Bose–Einstein statistics, and the structure is frozen at every temperature. Anharmonicity, the long free paths of sound waves, any electrons' heat and a film's interfaces are left out.", "known_error": "It usually reads low, and it failed its check on changes. For about 35 chalcogenide glasses and films at room temperature, it gave a median of about 0.75 of the measured value, and 0.6 to 1.15 for eight in ten. Most bulk selenides read about 0.7, as did Ge₂Sb₂Te₅, the best-measured film, while one laboratory's films and two Te-rich glasses mostly read high. It followed the changes among bulk Ge–Ga–Se glasses, but among like tellurides it did worse than assuming none. Other temperatures are unchecked, and many such glasses soften or crystallise below 600 K.", "at_300_k_w_per_m_k": 0.124, "along_x_y_and_z_at_300_k_w_per_m_k": [0.154, 0.128, 0.0899], "by_temperature_w_per_m_k": {"100 K": 0.111, "150 K": 0.118, "200 K": 0.121, "250 K": 0.123, "300 K": 0.124, "400 K": 0.125, "500 K": 0.125, "600 K": 0.126}}, "dielectric_response": {"method": "Perturbation theory in r²SCAN+rVV10 by our DFT code, on one shifted k-point, with the ions' part from the harmonic modes at Γ. One soft mode can dominate that part in a cell.", "known_error": "These weren't checked against measurements, and defect levels in a quenched cell's gap can inflate them. In 99 chalcogenide cells the electronic constant was a median 6% above that of a method in VASP, and the static one 9%.", "electronic_dielectric_constant": 6.08, "static_dielectric_constant": 9.77, "mean_born_charges_e": {"Ga": 2.28, "Ge": 2.25, "Se": -0.75}}, "run_times": ["r²SCAN+rVV10 relaxation, perturbation theory with a field and Allen–Feldman sums in our DFT code (100 atoms): 5,054 s on 16 vCPUs (AMD EPYC)."]}